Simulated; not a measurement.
{"formula": "Sb4Te3", "space_group": "R-3m", "property": "barrier to an atom's migration", "of": {"atom": "Sb", "mechanism": "vacancy", "path": "the easiest"}, "method": {"name": "r²SCAN+rVV10 in a supercell, on paths from nudged elastic bands in the learned potential PET-OMat", "program": "The DFT code, with UPET 0.3.1 and ASE 3.30 for the paths", "known_error": "For vacancies in eight pure metals in our tests, plain r²SCAN missed measured barriers by 0.12 eV on average."}, "notes": ["The barrier is the least energy, above the lowest form of one isolated vacancy, at which the hops that were found join into an endless path. The energy to make the vacancy, its binding to other defects, and zero-point motion are left out.", "The potential's own figures come from structures that the learned potential PET-OMat relaxed and DFT didn't. The potential was trained on PBE.", "Within one search, any second potential only recalculates the energies, with no atom moved, and its figures aren't given here.", "An element's sites are numbered in the order in which the structure lists them.", "The search follows a limited number of forms and hops, and can miss a lower path.", "Fixed settings of the search for hops, unless a run says otherwise: BFGS relaxes the defect's forms to 0.015 eV/Å or for 150 steps, whichever comes first. Each hop is first relaxed halfway along, in up to 5 of the roomiest ways past the atoms in between. Only hops that may bear on a barrier, and a few more, get a band, by one of those ways. Another way gets one only if its middle lies below that band's top, so a lower way can be missed. A band starts with 5 to 9 images between its ends, and has springs of 1 eV/Å² and the improved tangent. FIRE moves it to 0.3 eV/Å or for 25 steps, and then, with its top image climbing and looser limits for the others, to 0.04 eV/Å or for 80 steps. A band that passes a resting place is split there. A top image that hasn't settled is then moved on its own, by BFGS. A hop is given up if its ends relax to other places, if over 0.12 eV/Å is left on its top image, or if an atom jumps over 2.2 Å between images. In a larger cell BFGS relaxes each form and saddle to 0.01 eV/Å or for 110 steps, with a saddle kept from moving along its unstable mode, or along its band if none is found. It counts as lost there if its fastest atom's distance to one of its 4 nearest neighbours changes by over 0.3 Å. Any band still running 120 minutes into the search is stopped, and so is any relaxation at 180 minutes.", "Fixed settings of the denser bands in PET-OMat: up to 12 hops that still have no saddle, and may decide the easiest path or the barrier that was asked for, get such bands from two starts, and keep the lower. Those have 7 to 35 images between their ends, whatever number the run has set, and springs of 5 eV/Å². FIRE moves them whole for up to 250 steps, and only then do their top images climb, by BFGS. They are given up 220 minutes into the search, and in this potential the search's other two limits on time are 180 minutes longer than usual.", "Fixed settings of DFT's correction of a hop: it takes up to 10 quasi-Newton steps, which start from the potential's force constants and move no atom over 0.2 Å. They end once the next is predicted to change the energy by under 0.02 eV, or 0.06 after the last that is allowed, and that change is added. A saddle whose first forces reach 0.15 eV/Å (rms) is also tested by a step off it, if any step is left.", "The values leave out spin–orbit coupling."], "caution": "Some of these results are doubtful; see the notes after them.", "structure": {"cell": {"a": 4.302, "c": 84.315}, "sites": [["Sb", "6c", 0, 0, 0.0319], ["Sb", "6c", 0, 0, 0.2507], ["Sb", "6c", 0, 0, 0.3195], ["Sb", "6c", 0, 0, 0.4626], ["Te", "6c", 0, 0, 0.1058], ["Te", "6c", 0, 0, 0.1841], ["Te", "6c", 0, 0, 0.3958]], "relaxed_in": "r²SCAN+rVV10", "starting_structure": "a measured one from the Crystallography Open Database"}, "values": {"barrier_eV": 1.3, "path_crosses_the_crystal": "in the ab plane", "hops_calculated_in_DFT": [{"between": "Sb1 and Sb3", "length_Å": 2.91, "saddle_above_the_lowest_form_eV": 1.3}], "energy_above_the_lowest_form_eV": {"Sb2": 0.0, "Sb4": 0.3, "Sb3": 1.21}, "neighbours_of_the_moving_atom": {"at_the_limiting_saddle": "2 Te at 3.97 to 4.04 Å and 6 Sb at 3.09 to 3.52 Å", "nearest_other_atom_there": "Sb at 4.49 Å", "nearest_Te_there_had_they_not_moved": "4.08 to 4.14 Å", "nearest_Te_when_it_is_on_its_lattice_site": "3 at 4.79 Å"}, "by_the_learned_potential_alone": {"barrier_without_size_correction_eV": 1.0, "energies_along_the_limiting_hop_without_size_correction_eV": [0.6, 0.63, 0.68, 0.85, 1.0, 0.91, 0.92], "limiting_hop_bows_by_Å": 0.2}}, "ground_state": {"method": "r²SCAN+rVV10", "program": "dft", "energy_above_hull_meV_per_atom": 2, "magnetic_order": "none"}, "notes_on_the_results": {"notes": ["The supercell has 56 atoms and repeats every 8.6 Å, with the crystal's lattice held. The vacancy is neutral, since the crystal comes out as a metal. If the real one has a gap, its vacancy may be charged, and have another barrier. PET-MAD was tried first, but didn't reach the saddle of a hop that might decide the barrier.", "As the potential relaxes it in this supercell, without DFT, the vacancy is lowest at Sb2. It is 0.13 eV higher at Sb4, 0.60 eV higher at Sb1 and 0.90 eV higher at Sb3.", "The search found no way from Sb2 onto the endless path that is as low as the path itself, whose forms lie about 0.6 eV or more above that one. That difference is part of the barrier, which therefore suits vacancies that have had time to settle among their forms. One that is already on the path moves more easily.", "The barrier isn't corrected for the strain between the defect and its periodic copies, which is often worth 0.1 eV. The potential's correction, from a cell of 224 atoms (17.2 Å), wasn't applied, since its energies shift there against each other by up to 0.31 eV, which is more than strain would explain, so the cell's size may matter more than usual. With the larger cell's energies, the potential's own barrier would go from 1.00 to 1.23 eV. No elastic band was run there, and its forms and saddles were only relaxed again, so one of them may have turned into another.", "On the potential's vacancy and saddle, r²SCAN+rVV10 found forces of 0.08 eV/Å (rms). Relaxing them in r²SCAN+rVV10 moved atoms by up to 0.10 Å. That took 1 step for the vacancy and 1 step for the saddle.", "Of 2 candidate hops, the potential has a finished band for 1. Those with no finished band include one from Sb3 to Sb3, of 3.41 Å, whose roughly relaxed middle lies at 1.61 eV.", "No barrier is given for all three directions, since Sb's sites don't join up in all three directions by hops of up to 6.1 Å, the longest that the search follows.", "The remaining notes are on the crystal's structure and ground state.", "The ground state's bands, in r²SCAN+rVV10, touch or overlap only slightly, and that functional can close a real gap."]}, "run_times": {"this_property": ["The learned potential PET-MAD, relaxations and nudged elastic bands for a vacancy's hops, then single points of the smaller cell in PET-OMat (55 atoms, minima and saddles relaxed again with 223 atoms): 2.0 min on 16 vCPUs (Intel Xeon).", "The learned potential PET-OMat, relaxations and nudged elastic bands for a vacancy's hops, then single points of the smaller cell in PET-MAD (55 atoms, at least 1 path, minima and saddles relaxed again with 223 atoms): 1.8 min on 16 vCPUs (AMD EPYC).", "The learned potential PET-OMat, finite-difference Hessian to precondition DFT's steps, 4 runs (55 atoms): 27 to 28 s each on 4 vCPUs (AMD EPYC), summing to 1.9 min.", "r²SCAN+rVV10 single point, 8 runs (55 atoms, 49 k-points): 34 s to 2.9 min each on 16 vCPUs (AMD EPYC), summing to 13 min.", "Together these used 4.7 vCPU-hours."]}}